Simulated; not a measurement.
{"formula": "TiTaZn4", "space_group": "F-43m", "property": "plasma frequency and Fermi velocity", "method": {"name": "r²SCAN", "program": "The DFT code and BoltzTraP2 26.3.1", "known_error": "In our tests on 28 metals, its plasma frequencies missed the measured ones by 13% in the median and were mostly too high, most of all in the magnets Fe and FeSn, at 1.7 and 2.6 times the measured."}, "notes": ["BoltzTraP2 interpolated the bands from 826 irreducible k-points. The sums over the Fermi surface are at 300 K, without spin–orbit coupling. The plasma frequency is Drude's, unscreened. All electrons are taken to have one mean free path λ, which isn't calculated. Correlations that make electrons heavier are left out.", "These are the figures of the magnetic order that is given, and can change much with that order.", "The remaining notes are on the crystal's structure and ground state.", "r²SCAN can give a metal moments that are too large, or that the real one lacks, and can choose the wrong order."], "caution": "The crystal's structure or ground state is in some doubt; see the notes after the results.", "structure": {"cell": {"a": 7.054}, "sites": [["Ti", "4a", 0, 0, 0], ["Ta", "4c", 0.25, 0.25, 0.25], ["Zn", "16e", 0.6249, 0.6249, 0.6249]], "relaxed_in": "r²SCAN", "starting_structure": "a calculated one from the Alexandria database"}, "values": {"plasma_frequency_eV": 2.56, "rms_fermi_velocity_1e5_m_per_s": 2.6, "resistivity_times_mean_free_path_1e-16_ohm_m2": 21.8}, "ground_state": {"method": "r²SCAN", "program": "dft", "energy_above_hull_meV_per_atom": 58, "magnetic_order": "antiferromagnetic"}, "notes_on_the_results": {"notes": ["On their own k-mesh, these sums have 0.54 states per eV and atom at the Fermi level.", "The remaining notes are on the crystal's structure and ground state.", "In its magnetic order, a distortion strains the crystal by up to 0.8% and shifts atoms by up to 0.03 Å, which is averaged out in the structure that is given."]}, "run_times": {"this_property": ["r²SCAN single point with band energies, 7 runs (12 atoms, 500 k-points, spin-polarised): from 15 s (bands at 58 k-points) to 2.4 min (bands at 320 k-points) on 16 vCPUs, summing to 7.0 min.", "BoltzTraP2, band interpolation and Boltzmann transport, 4 runs (12 atoms, 12 bands): from 5 s (58 irreducible k-points) to 8 s (826 irreducible k-points) on 4 vCPUs (AMD EPYC), summing to 24 s.", "Together these used 1.9 vCPU-hours."]}}